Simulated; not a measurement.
{"material": "amorphous Nb₀.₉Mg₀.₁O₁.₄₃N₀.₆₁ on GaN", "family": "amorphous insulators on GaN and silicon carbide", "design": {"channel": "GaN", "host": "Nb", "guest": "Mg", "share": 0.1, "nitrogen": 0.3}, "what": "one periodic stack of amorphous Nb₀.₉Mg₀.₁O₁.₄₃N₀.₆₁ and GaN(0001), with two interfaces", "formula": "Ga120Mg4Nb33H18N145O58", "method": "Quenched from the melt with the learned potential PET-MAD, and partly relaxed in r²SCAN with the channel's inner planes held. The barriers use this stack's line-up, HSE06 edges for the channel, and dielectric-dependent PBE0 edges for the vibrating glass. The channel is two mirrored halves, whose backs are capped with hydrogen and face each other across a gap.", "check_against_measurements": {"summary": "Barriers for holes were compared with 18 photoemission values from three groups, mostly of simple oxides on GaN. A change of insulator within one group's values was 0.63 eV off, against 1.03 eV for predicting no change, but among the metal oxides alone it was hardly better than predicting no change. Barriers for electrons failed the same check (1.6 eV off, no better than no change), and oxynitrides, the interface's own dipole and the other properties are unchecked.", "properties": {"barrier for holes": {"bar": "missed, with an error in a change of 0.63 eV, where 0.5 was allowed and predicting no change gives 1.03", "least_change_taken_as_resolved": "0.65 eV"}}, "failed": {"barrier for electrons": "an error in a change of 1.63 eV, against a bar of 0.50 and 1.60 for predicting no change"}}, "known_limit": "Against 12 measured cases on GaN and SiC, ten of this method's conduction edges were within about 0.8 eV, as often high as low. MgO's was about 3 eV too low, and that of an oxide of Al and Ti 1.5 eV too high. So a change in the barrier for electrons between insulators was no better than predicting none.", "caveats": ["By our own rule, a cell is partly crystallised if its cations' strongest Bragg peak is over half a perfect crystal's. Glassy ones have 0.15 to 0.4 of it, and some lie between.", "The hybrid's gaps of these glasses can miss those of real films by about 2 eV either way. Silica's is 9.9 eV against a measured 8.9 (Afanas'ev and Stesmans, 2000), and MgO's barriers on GaN are 2.3 eV for holes and 0.1 for electrons, against a measured 1.2 and 2.8 (Supardan and colleagues, 2019)."], "quench_ps": 13.8, "partly_crystallised": false, "strongest_bragg_peak_of_the_cations": 0.233, "barriers_ev": {"electrons": -0.029, "holes": 0.161}, "r2scan_gap_at_one_k_point_ev": 2.274, "largest_force_left_ev_angstrom": 0.079, "structure_from_learned_potential": {"lattice_angstrom": [[9.567, 5.524, 0.0], [-9.567, 5.524, 0.0], [0.0, 0.0, 47.289]], "sites_fractional": [["Ga", 0.0031, 0.5034, 0.5925], ["Ga", 0.1711, 0.8378, 0.593], ["Ga", 0.0005, 0.0001, 0.5899], ["Ga", 0.1683, 0.3376, 0.5901], ["Ga", 0.3397, 0.6734, 0.5939], ["Ga", 0.336, 0.1722, 0.5943], ["Ga", 0.5041, 0.5052, 0.5943], ["Ga", 0.6752, 0.838, 0.5933], ["Ga", 0.5089, 0.0062, 0.5942], ["Ga", 0.672, 0.3351, 0.593], ["Ga", 0.837, 0.6674, 0.5939], ["Ga", 0.8403, 0.1721, 0.5925], ["N", 0.1727, 0.6721, 0.5801], ["N", 0.3406, 0.0065, 0.5808], ["N", 0.1688, 0.1687, 0.5788], ["N", 0.3393, 0.5075, 0.5793], ["N", 0.5071, 0.8381, 0.5804], ["N", 0.5036, 0.3368, 0.5808], ["N", 0.6708, 0.6693, 0.5802], ["N", 0.8358, 0.0027, 0.5784], ["N", 0.672, 0.1695, 0.5792], ["N", 0.8359, 0.5023, 0.5793], ["N", 0.0023, 0.8323, 0.5792], ["N", 0.003, 0.339, 0.5784], ["Ga", 0.1677, 0.6674, 0.5386], ["Ga", 0.3348, 0.0012, 0.539], ["Ga", 0.1674, 0.1668, 0.5378], ["Ga", 0.3351, 0.5021, 0.5383], ["Ga", 0.5011, 0.8341, 0.5389], ["Ga", 0.5005, 0.3338, 0.539], ["Ga", 0.6673, 0.6669, 0.5388], ["Ga", 0.8328, 0.0, 0.5377], ["Ga", 0.6672, 0.1668, 0.5383], ["Ga", 0.8335, 0.5003, 0.5384], ["Ga", 0.9998, 0.832, 0.5381], ["Ga", 0.9997, 0.3339, 0.5377], ["N", 0.0, 0.5, 0.5249], ["N", 0.1667, 0.8333, 0.5249], ["N", 0.0, 0.0, 0.5249], ["N", 0.1667, 0.3333, 0.5249], ["N", 0.3333, 0.6667, 0.5249], ["N", 0.3333, 0.1667, 0.5249], ["N", 0.5, 0.5, 0.5249], ["N", 0.6667, 0.8333, 0.5249], ["N", 0.5, 0.0, 0.5249], ["N", 0.6667, 0.3333, 0.5249], ["N", 0.8333, 0.6667, 0.5249], ["N", 0.8333, 0.1667, 0.5249], ["Ga", 0.0, 0.5, 0.4835], ["Ga", 0.1667, 0.8333, 0.4835], ["Ga", 0.0, 0.0, 0.4835], ["Ga", 0.1667, 0.3333, 0.4835], ["Ga", 0.3333, 0.6667, 0.4835], ["Ga", 0.3333, 0.1667, 0.4835], ["Ga", 0.5, 0.5, 0.4835], ["Ga", 0.6667, 0.8333, 0.4835], ["Ga", 0.5, 0.0, 0.4835], ["Ga", 0.6667, 0.3333, 0.4835], ["Ga", 0.8333, 0.6667, 0.4835], ["Ga", 0.8333, 0.1667, 0.4835], ["N", 0.1667, 0.6667, 0.4699], ["N", 0.3333, 1.0, 0.4699], ["N", 0.1667, 0.1667, 0.4699], ["N", 0.3333, 0.5, 0.4699], ["N", 0.5, 0.8333, 0.4699], ["N", 0.5, 0.3333, 0.4699], ["N", 0.6667, 0.6667, 0.4699], ["N", 0.8333, 1.0, 0.4699], ["N", 0.6667, 0.1667, 0.4699], ["N", 0.8333, 0.5, 0.4699], ["N", 0.0, 0.8333, 0.4699], ["N", 1.0, 0.3333, 0.4699], ["Ga", 0.1667, 0.6667, 0.4286], ["Ga", 0.3333, 1.0, 0.4286], ["Ga", 0.1667, 0.1667, 0.4286], ["Ga", 0.3333, 0.5, 0.4286], ["Ga", 0.5, 0.8333, 0.4286], ["Ga", 0.5, 0.3333, 0.4286], ["Ga", 0.6667, 0.6667, 0.4286], ["Ga", 0.8333, 1.0, 0.4286], ["Ga", 0.6667, 0.1667, 0.4286], ["Ga", 0.8333, 0.5, 0.4286], ["Ga", 0.0, 0.8333, 0.4286], ["Ga", 1.0, 0.3333, 0.4286], ["N", 0.0, 0.5, 0.415], ["N", 0.1667, 0.8333, 0.415], ["N", 0.0, 0.0, 0.415], ["N", 0.1667, 0.3333, 0.415], ["N", 0.3333, 0.6667, 0.415], ["N", 0.3333, 0.1667, 0.415], ["N", 0.5, 0.5, 0.415], ["N", 0.6667, 0.8333, 0.415], ["N", 0.5, 0.0, 0.415], ["N", 0.6667, 0.3333, 0.415], ["N", 0.8333, 0.6667, 0.415], ["N", 0.8333, 0.1667, 0.415], ["Ga", 0.0, 0.5, 0.3736], ["Ga", 0.1667, 0.8333, 0.3736], ["Ga", 0.0, 0.0, 0.3736], ["Ga", 0.1667, 0.3333, 0.3736], ["Ga", 0.3333, 0.6667, 0.3736], ["Ga", 0.3333, 0.1667, 0.3736], ["Ga", 0.5, 0.5, 0.3736], ["Ga", 0.6667, 0.8333, 0.3736], ["Ga", 0.5, 0.0, 0.3736], ["Ga", 0.6667, 0.3333, 0.3736], ["Ga", 0.8333, 0.6667, 0.3736], ["Ga", 0.8333, 0.1667, 0.3736], ["N", 0.1667, 0.6667, 0.3601], ["N", 0.3333, 1.0, 0.3601], ["N", 0.1667, 0.1667, 0.3601], ["N", 0.3333, 0.5, 0.3601], ["N", 0.5, 0.8333, 0.3601], ["N", 0.5, 0.3333, 0.3601], ["N", 0.6667, 0.6667, 0.3601], ["N", 0.8333, 1.0, 0.3601], ["N", 0.6667, 0.1667, 0.3601], ["N", 0.8333, 0.5, 0.3601], ["N", 0.0, 0.8333, 0.3601], ["N", 1.0, 0.3333, 0.3601], ["H", 0.3333, 1.0, 0.3385], ["H", 0.1667, 0.1667, 0.3385], ["H", 0.3333, 0.5, 0.3385], ["H", 0.5, 0.8333, 0.3385], ["H", 0.6667, 0.6667, 0.3385], ["H", 0.6667, 0.1667, 0.3385], ["H", 0.8333, 0.5, 0.3385], ["H", 0.0, 0.8333, 0.3385], ["H", 1.0, 0.3333, 0.3385], ["Ga", 0.0032, 0.5035, 0.9991], ["Ga", 0.1638, 0.832, 0.9999], ["Ga", 0.9986, 0.0016, 0.9986], ["Ga", 0.1671, 0.3321, 0.0015], ["Ga", 0.3293, 0.6621, 0.9997], ["Ga", 0.3302, 0.1678, 0.9969], ["Ga", 0.4968, 0.4967, 0.0023], ["Ga", 0.6664, 0.8316, 0.9995], ["Ga", 0.4973, 0.9994, 0.0005], ["Ga", 0.6626, 0.332, 0.0013], ["Ga", 0.8299, 0.6673, 0.0019], ["Ga", 0.8352, 0.1699, 0.004], ["N", 0.1668, 0.6682, 0.0137], ["N", 0.3305, 0.0012, 0.0118], ["N", 0.1648, 0.1639, 0.0133], ["N", 0.3313, 0.4986, 0.0147], ["N", 0.4974, 0.8307, 0.0129], ["N", 0.4946, 0.3288, 0.0145], ["N", 0.6628, 0.6659, 0.0145], ["N", 0.8328, 0.9985, 0.0141], ["N", 0.6639, 0.1666, 0.0145], ["N", 0.8341, 0.5, 0.0125], ["N", 0.9993, 0.8354, 0.0134], ["N", 0.0024, 0.3385, 0.014], ["Ga", 0.167, 0.6669, 0.0548], ["Ga", 0.3329, 0.0009, 0.0541], ["Ga", 0.1668, 0.1658, 0.0545], ["Ga", 0.3331, 0.5001, 0.0554], ["Ga", 0.4998, 0.8327, 0.0545], ["Ga", 0.4984, 0.332, 0.0552], ["Ga", 0.666, 0.6669, 0.0554], ["Ga", 0.8336, 0.9988, 0.0551], ["Ga", 0.6656, 0.1665, 0.0555], ["Ga", 0.8339, 0.4999, 0.0547], ["Ga", 0.0006, 0.8345, 0.0548], ["Ga", 0.0012, 0.335, 0.0553], ["N", 0.0, 0.5, 0.0685], ["N", 0.1667, 0.8333, 0.0685], ["N", 0.0, 0.0, 0.0685], ["N", 0.1667, 0.3333, 0.0685], ["N", 0.3333, 0.6667, 0.0685], ["N", 0.3333, 0.1667, 0.0685], ["N", 0.5, 0.5, 0.0685], ["N", 0.6667, 0.8333, 0.0685], ["N", 0.5, 0.0, 0.0685], ["N", 0.6667, 0.3333, 0.0685], ["N", 0.8333, 0.6667, 0.0685], ["N", 0.8333, 0.1667, 0.0685], ["Ga", 0.0, 0.5, 0.1098], ["Ga", 0.1667, 0.8333, 0.1098], ["Ga", 0.0, 0.0, 0.1098], ["Ga", 0.1667, 0.3333, 0.1098], ["Ga", 0.3333, 0.6667, 0.1098], ["Ga", 0.3333, 0.1667, 0.1098], ["Ga", 0.5, 0.5, 0.1098], ["Ga", 0.6667, 0.8333, 0.1098], ["Ga", 0.5, 0.0, 0.1098], ["Ga", 0.6667, 0.3333, 0.1098], ["Ga", 0.8333, 0.6667, 0.1098], ["Ga", 0.8333, 0.1667, 0.1098], ["N", 0.1667, 0.6667, 0.1234], ["N", 0.3333, 1.0, 0.1234], ["N", 0.1667, 0.1667, 0.1234], ["N", 0.3333, 0.5, 0.1234], ["N", 0.5, 0.8333, 0.1234], ["N", 0.5, 0.3333, 0.1234], ["N", 0.6667, 0.6667, 0.1234], ["N", 0.8333, 1.0, 0.1234], ["N", 0.6667, 0.1667, 0.1234], ["N", 0.8333, 0.5, 0.1234], ["N", 0.0, 0.8333, 0.1234], ["N", 1.0, 0.3333, 0.1234], ["Ga", 0.1667, 0.6667, 0.1648], ["Ga", 0.3333, 1.0, 0.1648], ["Ga", 0.1667, 0.1667, 0.1648], ["Ga", 0.3333, 0.5, 0.1648], ["Ga", 0.5, 0.8333, 0.1648], ["Ga", 0.5, 0.3333, 0.1648], ["Ga", 0.6667, 0.6667, 0.1648], ["Ga", 0.8333, 1.0, 0.1648], ["Ga", 0.6667, 0.1667, 0.1648], ["Ga", 0.8333, 0.5, 0.1648], ["Ga", 0.0, 0.8333, 0.1648], ["Ga", 1.0, 0.3333, 0.1648], ["N", 0.0, 0.5, 0.1783], ["N", 0.1667, 0.8333, 0.1783], ["N", 0.0, 0.0, 0.1783], ["N", 0.1667, 0.3333, 0.1783], ["N", 0.3333, 0.6667, 0.1783], ["N", 0.3333, 0.1667, 0.1783], ["N", 0.5, 0.5, 0.1783], ["N", 0.6667, 0.8333, 0.1783], ["N", 0.5, 0.0, 0.1783], ["N", 0.6667, 0.3333, 0.1783], ["N", 0.8333, 0.6667, 0.1783], ["N", 0.8333, 0.1667, 0.1783], ["Ga", 0.0, 0.5, 0.2197], ["Ga", 0.1667, 0.8333, 0.2197], ["Ga", 0.0, 0.0, 0.2197], ["Ga", 0.1667, 0.3333, 0.2197], ["Ga", 0.3333, 0.6667, 0.2197], ["Ga", 0.3333, 0.1667, 0.2197], ["Ga", 0.5, 0.5, 0.2197], ["Ga", 0.6667, 0.8333, 0.2197], ["Ga", 0.5, 0.0, 0.2197], ["Ga", 0.6667, 0.3333, 0.2197], ["Ga", 0.8333, 0.6667, 0.2197], ["Ga", 0.8333, 0.1667, 0.2197], ["N", 0.1667, 0.6667, 0.2332], ["N", 0.3333, 1.0, 0.2332], ["N", 0.1667, 0.1667, 0.2332], ["N", 0.3333, 0.5, 0.2332], ["N", 0.5, 0.8333, 0.2332], ["N", 0.5, 0.3333, 0.2332], ["N", 0.6667, 0.6667, 0.2332], ["N", 0.8333, 1.0, 0.2332], ["N", 0.6667, 0.1667, 0.2332], ["N", 0.8333, 0.5, 0.2332], ["N", 0.0, 0.8333, 0.2332], ["N", 1.0, 0.3333, 0.2332], ["H", 0.3333, 1.0, 0.2548], ["H", 0.1667, 0.1667, 0.2548], ["H", 0.3333, 0.5, 0.2548], ["H", 0.5, 0.8333, 0.2548], ["H", 0.6667, 0.6667, 0.2548], ["H", 0.6667, 0.1667, 0.2548], ["H", 0.8333, 0.5, 0.2548], ["H", 0.0, 0.8333, 0.2548], ["H", 1.0, 0.3333, 0.2548], ["O", 0.8169, 0.6903, 0.9636], ["Nb", 0.1535, 0.1548, 0.9323], ["O", 0.8419, 0.3485, 0.6756], ["N", 0.068, 0.1242, 0.6764], ["N", 0.552, 0.7092, 0.6812], ["O", 0.1979, 0.4039, 0.8609], ["O", 0.1349, 0.5057, 0.7226], ["O", 0.52, 0.4135, 0.8643], ["N", 0.8839, 0.4844, 0.758], ["O", 0.5024, 0.6231, 0.8665], ["O", 0.0239, 0.6385, 0.6787], ["N", 0.0479, 0.4912, 0.9063], ["Nb", 0.0578, 0.1727, 0.7673], ["Nb", 0.8606, 0.834, 0.9385], ["O", 0.8774, 0.1698, 0.8683], ["N", 0.9308, 0.4088, 0.8456], ["O", 0.7444, 0.8193, 0.8527], ["O", 0.4928, 0.4899, 0.9633], ["Mg", 0.4966, 0.6458, 0.9419], ["Nb", 0.8741, 0.0341, 0.6546], ["O", 0.9007, 0.0651, 0.7901], ["Nb", 0.1764, 0.1295, 0.7086], ["N", 0.022, 0.0294, 0.736], ["Nb", 0.5553, 0.3571, 0.7018], ["O", 0.519, 0.002, 0.9612], ["O", 0.7195, 0.0061, 0.8335], ["Nb", 0.8425, 0.9224, 0.8192], ["Nb", 0.2801, 0.4645, 0.7125], ["Mg", 0.1762, 0.6159, 0.6575], ["N", 0.5573, 0.203, 0.6851], ["Nb", 0.1604, 0.0134, 0.6507], ["O", 0.0403, 0.337, 0.7728], ["Nb", 0.8576, 0.5377, 0.8321], ["O", 0.316, 0.6219, 0.9613], ["O", 0.0092, 0.5267, 0.6309], ["O", 0.6122, 0.3911, 0.7392], ["O", 0.344, 0.2907, 0.906], ["O", 0.768, 0.2359, 0.7961], ["O", 0.705, 0.0223, 0.674], ["Nb", 0.3243, 0.3687, 0.6511], ["O", 0.2534, 0.4929, 0.6747], ["N", 0.6908, 0.894, 0.7302], ["N", 0.3331, 0.5408, 0.9128], ["N", 0.4957, 0.5077, 0.6353], ["Mg", 0.3254, 0.1536, 0.8082], ["O", 0.0918, 0.2786, 0.9125], ["N", 0.3626, 0.3387, 0.6942], ["O", 0.6964, 0.8402, 0.6335], ["N", 0.6232, 0.2175, 0.8493], ["O", 0.4197, 0.8782, 0.7487], ["Nb", 0.3427, 0.8505, 0.8754], ["Nb", 0.5008, 0.809, 0.7226], ["O", 0.7371, 0.0723, 0.911], ["Nb", 0.774, 0.2104, 0.8345], ["O", 0.3134, 0.7606, 0.8398], ["N", 0.4209, 0.8525, 0.6891], ["Nb", 0.1557, 0.0075, 0.8652], ["Nb", 0.1682, 0.4624, 0.9363], ["O", 0.8279, 0.1677, 0.9653], ["O", 0.8359, 0.8356, 0.6811], ["O", 0.4916, 0.2157, 0.7863], ["Nb", 0.6649, 0.6605, 0.6607], ["Nb", 0.5103, 0.8421, 0.6579], ["O", 0.5879, 0.541, 0.9139], ["Nb", 0.6737, 0.648, 0.881], ["O", 0.6294, 0.3334, 0.963], ["Nb", 0.361, 0.4481, 0.8825], ["N", 0.7233, 0.4646, 0.8036], ["Nb", 0.4189, 0.0515, 0.7593], ["Nb", 0.8723, 0.5236, 0.6592], ["O", 0.5788, 0.2815, 0.9089], ["Nb", 0.8416, 0.8653, 0.7216], ["Nb", 0.6836, 0.0184, 0.9476], ["O", 0.1732, 0.8715, 0.6317], ["O", 0.5448, 0.0167, 0.6333], ["O", 0.3282, 0.11, 0.7353], ["N", 0.0988, 0.0222, 0.902], ["O", 0.7944, 0.779, 0.7965], ["O", 0.8047, 0.6095, 0.8639], ["O", 0.0353, 0.5222, 0.9591], ["N", 0.7558, 0.828, 0.9035], ["N", 0.695, 0.5196, 0.6808], ["N", 0.6785, 0.842, 0.9578], ["Nb", 0.1943, 0.7811, 0.8111], ["O", 0.4171, 0.6108, 0.7334], ["O", 0.1851, 0.3603, 0.6284], ["Nb", 0.0706, 0.6783, 0.931], ["O", 0.1526, 0.8429, 0.8552], ["O", 0.9861, 0.9746, 0.6293], ["O", 0.1866, 0.6543, 0.7816], ["O", 0.2147, 0.0007, 0.6878], ["N", 0.2823, 0.9539, 0.7935], ["O", 0.0194, 0.9907, 0.8376], ["Nb", 0.7146, 0.9565, 0.8776], ["Nb", 0.0572, 0.5028, 0.7589], ["N", 0.9995, 0.0061, 0.9568], ["N", 0.525, 0.8836, 0.8815], ["O", 0.3526, 0.7122, 0.6333], ["O", 0.9437, 0.7219, 0.917], ["O", 0.1965, 0.1928, 0.7888], ["N", 0.3035, 0.1843, 0.6346], ["O", 0.364, 0.0309, 0.8816], ["O", 0.1838, 0.293, 0.7335], ["O", 0.1575, 0.3197, 0.9622], ["O", 0.8207, 0.6425, 0.6332], ["Mg", 0.8441, 0.6489, 0.7767], ["O", 0.1408, 0.8013, 0.9608], ["Nb", 0.6917, 0.3313, 0.7719], ["Nb", 0.5003, 0.345, 0.9404], ["Nb", 0.4986, 0.2386, 0.8734], ["N", 0.324, 0.1896, 0.9559], ["O", 0.6974, 0.3229, 0.6314], ["O", 0.3079, 0.1721, 0.8489], ["O", 0.8258, 0.7175, 0.7399], ["Nb", 0.023, 0.3648, 0.8771], ["N", 0.9916, 0.6892, 0.8108], ["Nb", 0.6804, 0.1883, 0.6605], ["N", 0.8709, 0.1597, 0.6313], ["O", 0.2331, 0.7609, 0.9075], ["O", 0.6107, 0.1523, 0.7499]]}, "structure_after_r2scan": {"lattice_angstrom": [[9.567, 5.524, 0.0], [-9.567, 5.524, 0.0], [0.0, 0.0, 47.289]], "sites_fractional": [["Ga", 0.0016, 0.5018, 0.5922], ["Ga", 0.17, 0.8368, 0.5928], ["Ga", 0.9993, 0.9985, 0.5903], ["Ga", 0.1683, 0.3365, 0.5909], ["Ga", 0.3382, 0.6718, 0.5943], ["Ga", 0.3347, 0.1708, 0.5946], ["Ga", 0.5027, 0.5033, 0.5945], ["Ga", 0.6739, 0.8366, 0.5937], ["Ga", 0.5081, 0.0046, 0.5944], ["Ga", 0.6714, 0.3333, 0.5934], ["Ga", 0.8357, 0.6654, 0.5943], ["Ga", 0.8402, 0.1708, 0.593], ["N", 0.1717, 0.6709, 0.5802], ["N", 0.3401, 0.0055, 0.5809], ["N", 0.1678, 0.1674, 0.579], ["N", 0.3385, 0.5063, 0.5796], ["N", 0.5057, 0.8365, 0.5806], ["N", 0.5031, 0.3354, 0.581], ["N", 0.67, 0.668, 0.5805], ["N", 0.8348, 0.0012, 0.5786], ["N", 0.6717, 0.1681, 0.5795], ["N", 0.8345, 0.5007, 0.5793], ["N", 0.0007, 0.8307, 0.5792], ["N", 0.003, 0.3375, 0.5786], ["Ga", 0.1677, 0.6673, 0.5387], ["Ga", 0.3349, 0.0014, 0.5391], ["Ga", 0.1673, 0.1669, 0.538], ["Ga", 0.3348, 0.5018, 0.5385], ["Ga", 0.5009, 0.8339, 0.539], ["Ga", 0.5005, 0.3337, 0.5391], ["Ga", 0.6672, 0.6668, 0.539], ["Ga", 0.8328, 0.0, 0.5379], ["Ga", 0.6672, 0.1667, 0.5385], ["Ga", 0.8331, 0.5002, 0.5384], ["Ga", 0.9995, 0.8319, 0.5382], ["Ga", 0.9999, 0.3337, 0.5379], ["N", 0.0, 0.5, 0.5249], ["N", 0.1667, 0.8333, 0.5249], ["N", 0.0, 0.0, 0.5249], ["N", 0.1667, 0.3333, 0.5249], ["N", 0.3333, 0.6667, 0.5249], ["N", 0.3333, 0.1667, 0.5249], ["N", 0.5, 0.5, 0.5249], ["N", 0.6667, 0.8333, 0.5249], ["N", 0.5, 0.0, 0.5249], ["N", 0.6667, 0.3333, 0.5249], ["N", 0.8333, 0.6667, 0.5249], ["N", 0.8333, 0.1667, 0.5249], ["Ga", 0.0, 0.5, 0.4835], ["Ga", 0.1667, 0.8333, 0.4835], ["Ga", 0.0, 0.0, 0.4835], ["Ga", 0.1667, 0.3333, 0.4835], ["Ga", 0.3333, 0.6667, 0.4835], ["Ga", 0.3333, 0.1667, 0.4835], ["Ga", 0.5, 0.5, 0.4835], ["Ga", 0.6667, 0.8333, 0.4835], ["Ga", 0.5, 0.0, 0.4835], ["Ga", 0.6667, 0.3333, 0.4835], ["Ga", 0.8333, 0.6667, 0.4835], ["Ga", 0.8333, 0.1667, 0.4835], ["N", 0.1667, 0.6667, 0.4699], ["N", 0.3333, 1.0, 0.4699], ["N", 0.1667, 0.1667, 0.4699], ["N", 0.3333, 0.5, 0.4699], ["N", 0.5, 0.8333, 0.4699], ["N", 0.5, 0.3333, 0.4699], ["N", 0.6667, 0.6667, 0.4699], ["N", 0.8333, 1.0, 0.4699], ["N", 0.6667, 0.1667, 0.4699], ["N", 0.8333, 0.5, 0.4699], ["N", 0.0, 0.8333, 0.4699], ["N", 1.0, 0.3333, 0.4699], ["Ga", 0.1667, 0.6667, 0.4286], ["Ga", 0.3333, 1.0, 0.4286], ["Ga", 0.1667, 0.1667, 0.4286], ["Ga", 0.3333, 0.5, 0.4286], ["Ga", 0.5, 0.8333, 0.4286], ["Ga", 0.5, 0.3333, 0.4286], ["Ga", 0.6667, 0.6667, 0.4286], ["Ga", 0.8333, 1.0, 0.4286], ["Ga", 0.6667, 0.1667, 0.4286], ["Ga", 0.8333, 0.5, 0.4286], ["Ga", 0.0, 0.8333, 0.4286], ["Ga", 1.0, 0.3333, 0.4286], ["N", 0.0, 0.5, 0.415], ["N", 0.1667, 0.8333, 0.415], ["N", 0.0, 0.0, 0.415], ["N", 0.1667, 0.3333, 0.415], ["N", 0.3333, 0.6667, 0.415], ["N", 0.3333, 0.1667, 0.415], ["N", 0.5, 0.5, 0.415], ["N", 0.6667, 0.8333, 0.415], ["N", 0.5, 0.0, 0.415], ["N", 0.6667, 0.3333, 0.415], ["N", 0.8333, 0.6667, 0.415], ["N", 0.8333, 0.1667, 0.415], ["Ga", 0.0, 0.5, 0.3736], ["Ga", 0.1667, 0.8333, 0.3736], ["Ga", 0.0, 0.0, 0.3736], ["Ga", 0.1667, 0.3333, 0.3736], ["Ga", 0.3333, 0.6667, 0.3736], ["Ga", 0.3333, 0.1667, 0.3736], ["Ga", 0.5, 0.5, 0.3736], ["Ga", 0.6667, 0.8333, 0.3736], ["Ga", 0.5, 0.0, 0.3736], ["Ga", 0.6667, 0.3333, 0.3736], ["Ga", 0.8333, 0.6667, 0.3736], ["Ga", 0.8333, 0.1667, 0.3736], ["N", 0.1667, 0.6667, 0.3601], ["N", 0.3333, 1.0, 0.3601], ["N", 0.1667, 0.1667, 0.3601], ["N", 0.3333, 0.5, 0.3601], ["N", 0.5, 0.8333, 0.3601], ["N", 0.5, 0.3333, 0.3601], ["N", 0.6667, 0.6667, 0.3601], ["N", 0.8333, 1.0, 0.3601], ["N", 0.6667, 0.1667, 0.3601], ["N", 0.8333, 0.5, 0.3601], ["N", 0.0, 0.8333, 0.3601], ["N", 1.0, 0.3333, 0.3601], ["H", 0.3333, 1.0, 0.3385], ["H", 0.1667, 0.1667, 0.3385], ["H", 0.3333, 0.5, 0.3385], ["H", 0.5, 0.8333, 0.3385], ["H", 0.6667, 0.6667, 0.3385], ["H", 0.6667, 0.1667, 0.3385], ["H", 0.8333, 0.5, 0.3385], ["H", 0.0, 0.8333, 0.3385], ["H", 1.0, 0.3333, 0.3385], ["Ga", 0.0014, 0.5003, 0.9993], ["Ga", 0.1627, 0.8295, 0.9996], ["Ga", 0.9957, 0.999, 0.9985], ["Ga", 0.1648, 0.3291, 0.0016], ["Ga", 0.3279, 0.6595, 0.9991], ["Ga", 0.329, 0.166, 0.9976], ["Ga", 0.4968, 0.4947, 0.0019], ["Ga", 0.6636, 0.8305, 0.999], ["Ga", 0.4955, 0.9975, 0.0002], ["Ga", 0.6621, 0.3302, 0.0013], ["Ga", 0.8302, 0.6686, 0.9997], ["Ga", 0.8325, 0.1663, 0.0038], ["N", 0.1657, 0.6657, 0.0136], ["N", 0.3287, 0.9988, 0.012], ["N", 0.163, 0.162, 0.0135], ["N", 0.3304, 0.4961, 0.0143], ["N", 0.4941, 0.8285, 0.013], ["N", 0.4945, 0.3276, 0.0146], ["N", 0.6635, 0.6648, 0.0138], ["N", 0.831, 0.9961, 0.0142], ["N", 0.6624, 0.165, 0.0146], ["N", 0.833, 0.5005, 0.012], ["N", 0.9986, 0.8336, 0.013], ["N", 0.0003, 0.3354, 0.014], ["Ga", 0.1672, 0.6669, 0.0547], ["Ga", 0.3327, 0.0003, 0.0541], ["Ga", 0.1663, 0.1655, 0.0546], ["Ga", 0.3331, 0.5, 0.0552], ["Ga", 0.4992, 0.8324, 0.0543], ["Ga", 0.4985, 0.332, 0.0552], ["Ga", 0.6665, 0.667, 0.0549], ["Ga", 0.8333, 0.9984, 0.055], ["Ga", 0.6654, 0.1663, 0.0554], ["Ga", 0.8337, 0.5006, 0.0543], ["Ga", 0.0, 0.834, 0.0544], ["Ga", 0.0007, 0.3345, 0.0553], ["N", 0.0, 0.5, 0.0685], ["N", 0.1667, 0.8333, 0.0685], ["N", 0.0, 0.0, 0.0685], ["N", 0.1667, 0.3333, 0.0685], ["N", 0.3333, 0.6667, 0.0685], ["N", 0.3333, 0.1667, 0.0685], ["N", 0.5, 0.5, 0.0685], ["N", 0.6667, 0.8333, 0.0685], ["N", 0.5, 0.0, 0.0685], ["N", 0.6667, 0.3333, 0.0685], ["N", 0.8333, 0.6667, 0.0685], ["N", 0.8333, 0.1667, 0.0685], ["Ga", 0.0, 0.5, 0.1098], ["Ga", 0.1667, 0.8333, 0.1098], ["Ga", 0.0, 0.0, 0.1098], ["Ga", 0.1667, 0.3333, 0.1098], ["Ga", 0.3333, 0.6667, 0.1098], ["Ga", 0.3333, 0.1667, 0.1098], ["Ga", 0.5, 0.5, 0.1098], ["Ga", 0.6667, 0.8333, 0.1098], ["Ga", 0.5, 0.0, 0.1098], ["Ga", 0.6667, 0.3333, 0.1098], ["Ga", 0.8333, 0.6667, 0.1098], ["Ga", 0.8333, 0.1667, 0.1098], ["N", 0.1667, 0.6667, 0.1234], ["N", 0.3333, 1.0, 0.1234], ["N", 0.1667, 0.1667, 0.1234], ["N", 0.3333, 0.5, 0.1234], ["N", 0.5, 0.8333, 0.1234], ["N", 0.5, 0.3333, 0.1234], ["N", 0.6667, 0.6667, 0.1234], ["N", 0.8333, 1.0, 0.1234], ["N", 0.6667, 0.1667, 0.1234], ["N", 0.8333, 0.5, 0.1234], ["N", 0.0, 0.8333, 0.1234], ["N", 1.0, 0.3333, 0.1234], ["Ga", 0.1667, 0.6667, 0.1648], ["Ga", 0.3333, 1.0, 0.1648], ["Ga", 0.1667, 0.1667, 0.1648], ["Ga", 0.3333, 0.5, 0.1648], ["Ga", 0.5, 0.8333, 0.1648], ["Ga", 0.5, 0.3333, 0.1648], ["Ga", 0.6667, 0.6667, 0.1648], ["Ga", 0.8333, 1.0, 0.1648], ["Ga", 0.6667, 0.1667, 0.1648], ["Ga", 0.8333, 0.5, 0.1648], ["Ga", 0.0, 0.8333, 0.1648], ["Ga", 1.0, 0.3333, 0.1648], ["N", 0.0, 0.5, 0.1783], ["N", 0.1667, 0.8333, 0.1783], ["N", 0.0, 0.0, 0.1783], ["N", 0.1667, 0.3333, 0.1783], ["N", 0.3333, 0.6667, 0.1783], ["N", 0.3333, 0.1667, 0.1783], ["N", 0.5, 0.5, 0.1783], ["N", 0.6667, 0.8333, 0.1783], ["N", 0.5, 0.0, 0.1783], ["N", 0.6667, 0.3333, 0.1783], ["N", 0.8333, 0.6667, 0.1783], ["N", 0.8333, 0.1667, 0.1783], ["Ga", 0.0, 0.5, 0.2197], ["Ga", 0.1667, 0.8333, 0.2197], ["Ga", 0.0, 0.0, 0.2197], ["Ga", 0.1667, 0.3333, 0.2197], ["Ga", 0.3333, 0.6667, 0.2197], ["Ga", 0.3333, 0.1667, 0.2197], ["Ga", 0.5, 0.5, 0.2197], ["Ga", 0.6667, 0.8333, 0.2197], ["Ga", 0.5, 0.0, 0.2197], ["Ga", 0.6667, 0.3333, 0.2197], ["Ga", 0.8333, 0.6667, 0.2197], ["Ga", 0.8333, 0.1667, 0.2197], ["N", 0.1667, 0.6667, 0.2332], ["N", 0.3333, 1.0, 0.2332], ["N", 0.1667, 0.1667, 0.2332], ["N", 0.3333, 0.5, 0.2332], ["N", 0.5, 0.8333, 0.2332], ["N", 0.5, 0.3333, 0.2332], ["N", 0.6667, 0.6667, 0.2332], ["N", 0.8333, 1.0, 0.2332], ["N", 0.6667, 0.1667, 0.2332], ["N", 0.8333, 0.5, 0.2332], ["N", 0.0, 0.8333, 0.2332], ["N", 1.0, 0.3333, 0.2332], ["H", 0.3333, 1.0, 0.2548], ["H", 0.1667, 0.1667, 0.2548], ["H", 0.3333, 0.5, 0.2548], ["H", 0.5, 0.8333, 0.2548], ["H", 0.6667, 0.6667, 0.2548], ["H", 0.6667, 0.1667, 0.2548], ["H", 0.8333, 0.5, 0.2548], ["H", 0.0, 0.8333, 0.2548], ["H", 1.0, 0.3333, 0.2548], ["O", 0.8303, 0.7038, 0.9613], ["Nb", 0.1524, 0.1447, 0.9342], ["O", 0.8369, 0.34, 0.6761], ["N", 0.0607, 0.1159, 0.6776], ["N", 0.5507, 0.7038, 0.6808], ["O", 0.1868, 0.3819, 0.8591], ["O", 0.1261, 0.4873, 0.7246], ["O", 0.5068, 0.3915, 0.8643], ["N", 0.876, 0.4666, 0.7587], ["O", 0.4828, 0.5945, 0.8666], ["O", 0.0222, 0.6254, 0.6784], ["N", 0.0417, 0.4686, 0.9071], ["Nb", 0.0525, 0.1588, 0.7692], ["Nb", 0.8913, 0.8362, 0.9325], ["O", 0.8737, 0.1561, 0.8678], ["N", 0.918, 0.3908, 0.8455], ["O", 0.7235, 0.7937, 0.8528], ["O", 0.4948, 0.4854, 0.963], ["Mg", 0.5009, 0.6436, 0.9419], ["Nb", 0.8706, 0.0314, 0.6551], ["O", 0.896, 0.0451, 0.7917], ["Nb", 0.1692, 0.1194, 0.7097], ["N", 0.0147, 0.0186, 0.7371], ["Nb", 0.5502, 0.3509, 0.7023], ["O", 0.5118, 0.0041, 0.9611], ["O", 0.7131, 0.9892, 0.8345], ["Nb", 0.8325, 0.9007, 0.8203], ["Nb", 0.2746, 0.4522, 0.7137], ["Mg", 0.1691, 0.5952, 0.6571], ["N", 0.5503, 0.1963, 0.6852], ["Nb", 0.157, 0.0087, 0.6506], ["O", 0.0335, 0.3227, 0.7751], ["Nb", 0.8476, 0.5206, 0.8314], ["O", 0.3104, 0.6137, 0.9607], ["O", 0.0037, 0.5167, 0.6306], ["O", 0.6045, 0.3802, 0.7398], ["O", 0.3406, 0.2628, 0.9054], ["O", 0.7546, 0.2144, 0.7959], ["O", 0.7034, 0.0199, 0.6743], ["Nb", 0.324, 0.3637, 0.6518], ["O", 0.2496, 0.4837, 0.6759], ["N", 0.6867, 0.8881, 0.7305], ["N", 0.3389, 0.5203, 0.9138], ["N", 0.4929, 0.5023, 0.6354], ["Mg", 0.3193, 0.1373, 0.8098], ["O", 0.1058, 0.2695, 0.9108], ["N", 0.3591, 0.3314, 0.6947], ["O", 0.6928, 0.8395, 0.6335], ["N", 0.6058, 0.1867, 0.8503], ["O", 0.4145, 0.8664, 0.7495], ["Nb", 0.3379, 0.8358, 0.8762], ["Nb", 0.4961, 0.8007, 0.7229], ["O", 0.7454, 0.0568, 0.9108], ["Nb", 0.7613, 0.1904, 0.8343], ["O", 0.31, 0.7506, 0.8401], ["N", 0.4249, 0.8544, 0.6898], ["Nb", 0.1426, 0.9832, 0.8679], ["Nb", 0.1708, 0.4516, 0.9356], ["O", 0.8207, 0.1585, 0.9654], ["O", 0.8331, 0.83, 0.6811], ["O", 0.4819, 0.1993, 0.7864], ["Nb", 0.6654, 0.6537, 0.661], ["Nb", 0.5074, 0.8351, 0.6585], ["O", 0.5886, 0.5214, 0.9136], ["Nb", 0.6568, 0.6234, 0.8797], ["O", 0.6303, 0.3304, 0.963], ["Nb", 0.3429, 0.4171, 0.8827], ["N", 0.711, 0.4476, 0.8036], ["Nb", 0.4099, 0.0383, 0.7596], ["Nb", 0.8683, 0.5128, 0.6592], ["O", 0.5784, 0.2685, 0.909], ["Nb", 0.837, 0.8582, 0.7218], ["Nb", 0.6743, 0.0118, 0.9473], ["O", 0.1694, 0.8687, 0.6313], ["O", 0.5422, 0.0129, 0.6335], ["O", 0.317, 0.0948, 0.7357], ["N", 0.0777, 0.9881, 0.9057], ["O", 0.7864, 0.7586, 0.7975], ["O", 0.7913, 0.5898, 0.8629], ["O", 0.0308, 0.5116, 0.9598], ["N", 0.7508, 0.8075, 0.9037], ["N", 0.6911, 0.5138, 0.6813], ["N", 0.6605, 0.8398, 0.9587], ["Nb", 0.1891, 0.7648, 0.8114], ["O", 0.4131, 0.601, 0.7333], ["O", 0.1832, 0.357, 0.6292], ["Nb", 0.0741, 0.6635, 0.932], ["O", 0.1426, 0.8231, 0.8567], ["O", 0.9836, 0.9722, 0.6295], ["O", 0.1874, 0.6412, 0.7822], ["O", 0.2077, 0.9935, 0.6877], ["N", 0.2757, 0.9386, 0.7942], ["O", 0.0038, 0.9654, 0.841], ["Nb", 0.7101, 0.941, 0.8781], ["Nb", 0.052, 0.4877, 0.7608], ["N", 0.9999, 0.0058, 0.9574], ["N", 0.52, 0.8711, 0.8827], ["O", 0.3474, 0.7052, 0.634], ["O", 0.949, 0.7017, 0.9149], ["O", 0.1897, 0.1776, 0.7908], ["N", 0.3018, 0.1805, 0.635], ["O", 0.3499, 0.0118, 0.8844], ["O", 0.1818, 0.281, 0.7355], ["O", 0.1506, 0.3088, 0.9622], ["O", 0.8183, 0.6375, 0.6334], ["Mg", 0.836, 0.6329, 0.7759], ["O", 0.1392, 0.7953, 0.9605], ["Nb", 0.6843, 0.316, 0.7719], ["Nb", 0.5023, 0.3394, 0.9399], ["Nb", 0.4864, 0.2168, 0.8749], ["N", 0.324, 0.1871, 0.9569], ["O", 0.6954, 0.3205, 0.6318], ["O", 0.2913, 0.1479, 0.8506], ["O", 0.8176, 0.7079, 0.7398], ["Nb", 0.0147, 0.3494, 0.8758], ["N", 0.9856, 0.6719, 0.8106], ["Nb", 0.673, 0.1804, 0.6607], ["N", 0.8684, 0.1564, 0.6316], ["O", 0.2365, 0.7379, 0.9085], ["O", 0.6013, 0.1404, 0.7494]]}, "definitions": "The barrier for holes is the channel's valence edge less the insulator's, and that for electrons is the insulator's conduction edge less the channel's. By our own rule, the glass's valence edge passes over one filled level for every 20 anions, which in oxides usually puts it 0.2 to 0.7 eV under the highest, and with nitrogen can put it further. Its conduction edge passes over up to as many empty levels that are spread over fewer than ten atoms.", "run_times": ["r²SCAN and HSE06 on the channel's crystal (4 atoms): 11 s on 16 vCPUs (Intel Xeon).", "melt, quench and vibrations of the glass with PET-MAD, 6 runs (104 atoms): 1,866 to 2,511 s each on 4 vCPUs (AMD EPYC).", "r²SCAN relaxation of the glass in the DFT code, 6 runs (104 atoms): 157 to 691 s each on 16 vCPUs (AMD EPYC, Intel Xeon).", "levels of the glass in the DFT code, once with HSE06 and twice with dielectric-dependent PBE0, 6 runs (104 atoms): 271 to 419 s each on 16 vCPUs (AMD EPYC, Intel Xeon).", "melt and quench of the insulator on the channel with PET-MAD, 10 runs (288 atoms): 889 to 1,727 s each on 16 vCPUs (AMD EPYC, Intel Xeon).", "r²SCAN relaxation of the stack in the DFT code, 10 runs (378 atoms): 453 to 1,367 s each on 16 vCPUs (AMD EPYC, Intel Xeon)."]}